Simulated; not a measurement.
{"formula": "La4Co3MnO12", "space_group": "P-1", "property": "relaxed structure and formation energy", "method": {"name": "r²SCAN+U (U = 2.3 eV on Co and 1.7 eV on Mn)", "program": "dft", "known_error": "On oxides and halides with a U in our tests, it missed measured formation enthalpies by 0.03 eV per atom and volumes by 1% on average. Its competing phases and elements may have used any of our builds. Put on one zero, their energies agreed within 0.13 meV per atom in nine of ten, but about one magnetic run in fifty ended in another state."}, "notes": ["A learned potential took the relaxation's first steps, and DFT finished it. No distortion of lower symmetry was looked for, except any that an order of spins or orbitals brings, so the crystal may be unstable against one.", "The hull is built from a list of measured and predicted phases of these elements, in the same method. Most of those were relaxed by a learned potential and then loosely by DFT, which in a few left the potential's cell as it was.", "The energies of the metals with a U, and of O₂, F₂ and Cl₂, each have a shift that is fitted to measured formation enthalpies.", "A label such as La1 counts that element's sites, in the structure's order.", "The formation energy is relative to double hcp La, Co's fitted energy, Mn's fitted energy and O₂'s fitted energy.", "Our list of phases has no other structure of this formula, so none was compared.", "In our tests on oxides, the gap in r²SCAN with a U missed measured ones by 0.5 eV on average, and was about as often too wide as too narrow.", "r²SCAN+U can choose the wrong magnetic order, or give one to a crystal that really has none."], "caution": "Some of these results are doubtful; see the notes after them.", "structure": {"cell": {"a": 5.512, "b": 5.493, "c": 7.739, "alpha": 89.95, "beta": 89.69, "gamma": 89.82}, "sites": [["La", "2i", 0.0053, 0.5258, 0.7526], ["La", "2i", 0.4949, 0.0248, 0.7513], ["Co", "1a", 0, 0, 0], ["Co", "1b", 0, 0, 0.5], ["Co", "1e", 0.5, 0.5, 0], ["Mn", "1h", 0.5, 0.5, 0.5], ["O", "2i", 0.0665, 0.006, 0.243], ["O", "2i", 0.2211, 0.2664, 0.9644], ["O", "2i", 0.2322, 0.2861, 0.5357], ["O", "2i", 0.2644, 0.7778, 0.9646], ["O", "2i", 0.2884, 0.7705, 0.5374], ["O", "2i", 0.4322, 0.5093, 0.2581]], "relaxed_in": "r²SCAN+U (U = 2.3 eV on Co and 1.7 eV on Mn)", "before_relaxation": {"source": "a guess, made by putting other elements into another crystal's structure, and relaxing or resizing it with learned potentials", "space_group": "P-1", "cell": {"a": 5.451, "b": 5.473, "c": 7.692, "alpha": 89.98, "beta": 89.89, "gamma": 89.85}, "sites": [["La", "2i", 0.0052, 0.5252, 0.7533], ["La", "2i", 0.4955, 0.0232, 0.753], ["Co", "1a", 0, 0, 0], ["Co", "1b", 0, 0, 0.5], ["Co", "1e", 0.5, 0.5, 0], ["Mn", "1h", 0.5, 0.5, 0.5], ["O", "2i", 0.0612, 0.0077, 0.2463], ["O", "2i", 0.219, 0.2728, 0.9672], ["O", "2i", 0.2309, 0.2817, 0.5326], ["O", "2i", 0.2726, 0.7801, 0.9666], ["O", "2i", 0.2822, 0.77, 0.5335], ["O", "2i", 0.4396, 0.5081, 0.2556]]}}, "values": {"formation_energy_eV_per_atom": -2.693, "energy_above_hull_meV_per_atom": 3, "band_gap_eV": 0.47, "density_g_per_cm3": 6.94, "volume_Å3_per_atom": 11.72, "magnetic_order": "ferromagnetic", "kind_of_order_is_decided_in_this_method": true, "net_moment_μB_per_formula_unit": 10.0, "dimensions_of_bonding": 3, "is_polar": false, "nearest_neighbours_Å": {"Mn–O": 1.91, "Co–O": 1.92, "La–O": 2.42}, "neighbours": {"La1 and La2": "9 O at 2.42 to 2.96 Å [more O from 3.10 Å]", "Co1": "6 O (4 at 1.92 and 2 at 1.93 Å) [CoO₆ octahedron]", "Co2 and Co3": "6 O at 2.02 to 2.05 Å [CoO₆ octahedron]", "Mn": "6 O at 1.91 Å [MnO₆ octahedron]", "O1": "2 Co at 1.92 and 2.02 Å (158° apart) and 3 La (1 at 2.42, 1 at 2.60 and 1 at 2.95 Å)", "O2 and O4": "2 Co at 1.92 to 2.03 Å (161° apart) and 3 La at 2.48 to 2.80 Å", "O3 and O5": "1 Mn at 1.91 Å, 1 Co at 2.05 Å (Mn–O–Co 158 to 160°) and 3 La at 2.45 to 2.79 Å", "O6": "1 Mn at 1.91 Å, 1 Co at 2.03 Å (Mn–O–Co 158°) and 3 La (1 at 2.42, 1 at 2.59 and 1 at 2.96 Å)"}, "shortest_distances_of_other_pairs_Å": {"La–Co": 3.23, "La–Mn": 3.25, "La–La": 3.84, "Co–Co": 3.87, "Co–Mn": 3.87}, "lowest_mixture_of_other_formulas": [{"formula": "LaCoO3", "space_group": "R-3c", "share_of_atoms": 0.5, "formation_energy_eV_per_atom": -2.546, "structure_is_from": "the Materials Project"}, {"formula": "La2CoMnO6", "space_group": "P2_1/c", "share_of_atoms": 0.5, "formation_energy_eV_per_atom": -2.845, "structure_is_from": "the Materials Project"}], "energy_above_that_mixture_meV_per_atom": 3}, "notes_on_the_results": {"notes": ["Through its 9 O, La1 shares faces with 2 Co, edges with 6 La, 4 Co and 2 Mn, and corners with 6 La. Through its 9 O, La2 shares faces with 1 Co and 1 Mn, edges with 6 La, 5 Co and 1 Mn, and corners with 6 La. Through its 6 O, Co1 shares faces with 2 La, edges with 6 La, and corners with 6 Co (Co–O–Co 158 to 161°). Through its 6 O, Co2 shares faces with 2 La, edges with 6 La, and corners with 2 Co (Co–O–Co 158°) and 4 Mn. Through its 6 O, Co3 shares faces with 2 La, edges with 6 La, and corners with 4 Co (Co–O–Co 161°) and 2 Mn. Through its 6 O, Mn shares faces with 2 La, edges with 6 La, and corners with 6 Co.", "The relaxed crystal is itself among the listed phases, one built by analogy with a form of La₄Co₃NbO₁₂.", "Occupations of the d shells' natural orbitals, out of 1 for each spin, with U = 2.3 eV on Co and 1.7 eV on Mn: Co1, majority 1.00 × 3, 0.70 × 2 and minority 0.99 × 2, 0.30, 0.27, 0.14; Co2, majority 1.00 × 2, 0.99, 0.97, 0.93 and minority 0.98 × 2, 0.15, 0.14, 0.06; Co3, majority 1.00 × 2, 0.99, 0.94, 0.92 and minority 0.99, 0.98, 0.15 × 2, 0.07; Mn, majority 0.99 × 3, 0.53 × 2 and minority 0.29 × 2, 0.13, 0.12 × 2.", "The electrons with a U may settle in several states, and this is the lowest that a search found in this cell.", "Whether the band gap is direct is left open, since the calculated cell is nearly 2 copies of a smaller one, whose bands it folds together."]}, "run_times": {"relaxation_and_ground_state": ["The learned potential PET-OMat, first guess at the structure, which DFT may not use (20 atoms): 8 s on 4 vCPUs (Intel Xeon).", "r²SCAN+U single point, 66 runs: from 13 s (20 atoms, 36 k-points, spin-polarised) to 2.7 min (40 atoms, 96 k-points, spin-polarised) on 16 vCPUs (AMD EPYC), summing to 49 min.", "r²SCAN+U single point, 2 runs (20 atoms, 24 k-points, spin-polarised, light settings): 20 to 25 s each on 4 vCPUs (AMD EPYC).", "r²SCAN+U search for the lowest filling of the orbitals, 3 runs (20 atoms, 12 k-points, spin-polarised, light settings): 37 s to 8.3 min each on 4 vCPUs (AMD EPYC), summing to 16 min.", "r²SCAN+U single point, 5 runs (20 atoms, spin-polarised): from 33 s (36 k-points) to 46 s (96 k-points, light settings) on 16 vCPUs (AMD EPYC), summing to 3.1 min.", "r²SCAN+U relaxation, 9 runs: from 31 s (20 atoms, 90 k-points, 7 steps) to 12 min (80 atoms, 24 k-points, spin-polarised, 9 steps) on 16 vCPUs (AMD EPYC), summing to 29 min.", "r²SCAN+U single point with band energies, 2 runs (20 atoms, 192 k-points, spin-polarised): 49 s (bands at 89 k-points) and 74 s (bands at 274 k-points) on 16 vCPUs (AMD EPYC).", "Together these used 23 vCPU-hours."]}}